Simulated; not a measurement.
{"formula": "Fe3Ni3Pt2", "space_group": "Pmmm", "property": "electric field gradients and quadrupole couplings", "method": {"name": "r²SCAN", "program": "dft", "known_error": "In our tests on 74 crystals, none a known magnet or with a U, 83 quadrupole couplings lay typically 10% from the measured ones, but small ones can be far off, and in four salts with nearly degenerate d orbitals Fe's Mössbauer splittings were mostly 1.6 to 3 times too large."}, "notes": ["Spin–orbit coupling is left out, which can move the gradients at and beside Pt. In our tests it moved some heavy elements' by next to nothing, and Bi's in Bi₂Se₃ by over half.", "The gradients are those of the magnetic state, whose order, uneven filling of the orbitals or slight distortion can give a site a gradient or an asymmetry that the structure's symmetry forbids.", "The remaining notes are on the crystal's structure and ground state.", "r²SCAN puts the magnetic metals Cr, Fe and Co too low in energy beside many of their compounds, so one that has been made can seem unstable, most of all where that element is among its competing phases.", "r²SCAN can give a metal moments that are too large, or that the real one lacks, and can choose the wrong order."], "caution": "Some of these results are doubtful; see the notes after them.", "structure": {"cell": {"a": 3.665, "b": 3.678, "c": 7.381}, "sites": [["Fe", "1a", 0, 0, 0], ["Fe", "1c", 0, 0, 0.5], ["Fe", "1f", 0.5, 0.5, 0], ["Ni", "1h", 0.5, 0.5, 0.5], ["Ni", "2s", 0.5, 0, 0.2553], ["Pt", "2r", 0, 0.5, 0.2527]], "relaxed_in": "r²SCAN", "starting_structure": "a calculated one from the Alexandria database"}, "values": {"sites": null}, "ground_state": {"method": "r²SCAN", "program": "dft", "energy_above_hull_meV_per_atom": 2, "magnetic_order": "ferromagnetic"}, "notes_on_the_results": {"notes": ["The gradients are for atoms at rest. Vzz is the tensor's principal value of largest size, in 10²¹ V/m², and η its asymmetry. A site's number counts its element's sites in the structure's order. None is given as a value, since a gradient at Pt didn't settle.", "The gradient at Pt didn't settle, since its Vzz of about −0.38 changes by 0.11 on a coarser mesh of k-points.", "Vzz at other sites: Fe1 +3.51 (with η = 0.85, so of unsure sign), Fe2 +2.54, Fe3 −2.38, Ni1 −2.57 (with η = 0.88, so of unsure sign), Ni2 +1.07.", "At another element's site that isn't called unsure, a coarser mesh of k-points may change the gradient by up to a quarter, or by 0.04 × 10²¹ V/m² where it is small."]}, "run_times": {"this_property": ["r²SCAN single point with electric field gradients, 2 runs (8 atoms, spin-polarised, 800 eV cutoff): 2.1 min (1,728 k-points) and 4.8 min (3,840 k-points) on 16 vCPUs (AMD EPYC)."]}}